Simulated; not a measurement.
{"formula": "CaMgSn", "space_group": "P4/nmm", "property": "band gap under pressure", "method": {"name": "r²SCAN, from cells of slightly less and more volume with the shape and atoms relaxed, at 0 K", "program": "dft", "known_error": "In our tests of r²SCAN on nine mostly stiff crystals without moments, the gap's dE/d ln V was on average 1.0 eV from the measured one and its dE/dP 7 meV per GPa, though a soft crystal's error per GPa can be many times that."}, "caution": "Some of these results are doubtful; see the notes after them.", "structure": {"origin_choice": 2, "cell": {"a": 4.624, "c": 7.708}, "sites": [["Ca", "2c", 0.25, 0.25, 0.3399], ["Mg", "2a", 0.75, 0.25, 0], ["Sn", "2c", 0.25, 0.25, 0.761]], "relaxed_in": "r²SCAN", "starting_structure": "a calculated one from the Alexandria database"}, "values": {"gap_slope_with_pressure_meV_per_GPa": -7.0, "gap_slope_with_log_volume_eV": 0.3, "least_direct_gap_slope_with_log_volume_eV": 0.66, "hydrostatic_bulk_modulus_GPa": 43.1}, "ground_state": {"method": "r²SCAN", "program": "dft", "energy_above_hull_meV_per_atom": 24, "band_gap_eV": 0.09, "band_gap_with_spin_orbit_eV": 0.0, "magnetic_order": "none"}, "notes_on_the_results": {"notes": ["With 1% less and more volume (steps of 0.01 in ln V), and the shape and atoms relaxed, the pressure changes by +0.44 and −0.42 GPa, which is a bulk modulus of 43.1 GPa. Each 1% of volume changes a by 0.34% and c by 0.32%.", "The r²SCAN gap changes by −3 meV when squeezed and by +3 meV when stretched, so dE/d ln V is 0.30 eV and dE/dP is −7.0 meV per GPa.", "The least direct gap changes by −7 meV when squeezed and by +6 meV when stretched, so its dE/d ln V is 0.66 eV and its dE/dP is −15.3 meV per GPa.", "A slope of under 1 eV in the volume is within the method's error, so even its sign is unsure.", "Spin–orbit coupling closes the gap in r²SCAN, so these values, which leave it out, may be far off.", "The remaining notes are on the crystal's structure and ground state.", "The crystal lies 24 meV per atom above another structure of this formula, a measured one (COD 1539684) in space group Pnma.", "In r²SCAN, a gap as narrow as this crystal's is often half the real one, or less.", "Spin–orbit coupling takes the ground state's density of states at the Fermi level from 0.00 to 0.03 per eV per atom."]}, "run_times": {"this_property": ["r²SCAN relaxation in a fixed cell, 5 runs (6 atoms, 216 k-points): from 10 s (1 step) to 15 s (3 steps) on 4 vCPUs (Intel Xeon), summing to 66 s.", "r²SCAN single point with band energies, 3 runs (6 atoms, 128 k-points, bands at 89 k-points): 16 s each on 4 vCPUs (Intel Xeon), summing to 48 s.", "Together these used 7.6 vCPU-minutes."]}}